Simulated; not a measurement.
{"formula": "C22H20Br2N4O6S2", "space_group": "P-1", "property": "Bader charges", "method": {"name": "r²SCAN+rVV10, with Bader's analysis of the density", "program": "our DFT code", "known_error": "In our tests on over 100 crystals, our DFT code's and VASP's mean charges of an element differed by 0.01 e in the median, and by about 0.3 e at most, in perchlorates, where our DFT code's match a calculation with all the electrons."}, "notes": ["Sites are numbered by element in the order of the structure's list, and are given only where an element's atoms differ by 0.05 e or more.", "A Bader charge is not an oxidation state: in a salt it's usually smaller, and in an alloy it also counts how the atoms share the space.", "Our own script averages the atoms' charges, and gives any maximum of the density on a bond between two like atoms of a non-metal or metalloid to those atoms.", "The remaining notes are on the crystal's structure and ground state.", "In a crystal of molecules, the gap in r²SCAN+rVV10 was typically 35 to 45% narrower than by G₀W₀ in our tests."], "values": {"mean_charges_e": {"C": 0.05, "H": 0.19, "O": -1.15, "N": -1.12, "S": 3.27, "Br": -0.04}, "charges_of_unlike_sites_e": {"C1": 0.02, "C2": 0.02, "C3": 0.02, "C4": 0.42, "C5": 0.43, "C6": -0.1, "C7": -0.17, "C8": 0.02, "C9": -0.02, "C10": -0.03, "C11": -0.02, "H1": 0.11, "H2": 0.11, "H3": 0.14, "H4": 0.14, "H5": 0.5, "H6": 0.11, "H7": 0.09, "H8": 0.09, "H9": 0.52, "H10": 0.08, "O1": -1.39, "O2": -0.67, "O3": -1.4, "N1": -0.71, "N2": -1.53}, "mean_basin_volumes_Å3": {"C": 10.7, "H": 5.3, "O": 17.7, "N": 13.2, "S": 5.5, "Br": 32.4}}, "structure": {"cell": {"a": 7.79, "b": 8.273, "c": 10.315, "alpha": 98.63, "beta": 97.07, "gamma": 113.65}, "sites": [["C", "2i", 0.043, 0.4978, 0.441], ["C", "2i", 0.077, 0.6321, 0.3665], ["C", "2i", 0.0948, 0.3589, 0.3957], ["C", "2i", 0.154, 0.6244, 0.2544], ["C", "2i", 0.1701, 0.3543, 0.2823], ["C", "2i", 0.2893, 0.8723, 0.856], ["C", "2i", 0.322, 0.9771, 0.7594], ["C", "2i", 0.3337, 0.725, 0.8462], ["C", "2i", 0.4108, 0.9379, 0.6575], ["C", "2i", 0.4164, 0.6845, 0.7414], ["C", "2i", 0.4595, 0.7933, 0.6487], ["H", "2i", 0.0422, 0.7451, 0.3928], ["H", "2i", 0.0776, 0.2501, 0.4467], ["H", "2i", 0.18, 0.7225, 0.1923], ["H", "2i", 0.2058, 0.2469, 0.2407], ["H", "2i", 0.2888, 0.3004, 0.9634], ["H", "2i", 0.3007, 0.6408, 0.9191], ["H", "2i", 0.4358, 0.0212, 0.5841], ["H", "2i", 0.4446, 0.5658, 0.7324], ["H", "2i", 0.4901, 0.382, 0.8887], ["H", "2i", 0.4738, 0.2367, 0.4323], ["O", "2i", 0.0377, 0.0695, 0.7501], ["O", "2i", 0.2678, 0.478, 0.1036], ["O", "2i", 0.3031, 0.2194, 0.636], ["N", "2i", 0.1993, 0.4858, 0.2121], ["N", "2i", 0.3444, 0.3098, 0.879], ["S", "2i", 0.2399, 0.1485, 0.7499], ["Br", "2i", 0.1774, 0.9201, 0.0015]], "relaxed_in": "r²SCAN+rVV10", "starting_structure": "a measured one from the Crystallography Open Database"}, "ground_state": {"method": "r²SCAN+rVV10", "program": "our DFT code", "energy_above_hull_meV_per_atom": 344, "magnetic_order": "none"}, "notes_on_the_results": {"notes": ["The basins leave out 2% of the cell, where the density is under 0.001 electrons per bohr³.", "The remaining notes are on the crystal's structure and ground state.", "Its volume ends 6% smaller than in the measured structure from which it began. The calculation leaves out thermal and zero-point expansion."]}, "run_times": {"this_property": ["Our DFT code, r²SCAN+rVV10 single point with Bader charges (56 atoms, 75 k-points): 77 s on 16 vCPUs (Intel Xeon)."]}}